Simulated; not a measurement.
{"formula": "C18H22CuN4O8S2", "space_group": "P-1", "property": "electric field gradients and quadrupole couplings", "method": {"name": "r²SCAN+rVV10", "program": "dft", "known_error": "In our tests on 74 crystals, none a known magnet or with a U, 83 quadrupole couplings lay typically 10% from the measured ones, but small ones can be far off, and in four salts with nearly degenerate d orbitals Fe's Mössbauer splittings were mostly 1.6 to 3 times too large."}, "notes": ["The gradients are for atoms at rest. Vzz is the tensor's principal value of largest size. A coupling is the size of eQVzz/h, for the isotope's tabulated quadrupole moment Q (Stone, IAEA, INDC(NDS)-0833, 2021). A site's number counts its element's sites in the structure's order.", "The gradients are those of the magnetic state, whose order, uneven filling of the orbitals or slight distortion can give a site a gradient or an asymmetry that the structure's symmetry forbids. Where it makes a site's atoms differ, the largest is given. An NQR line leaves out the hyperfine field of that order, which would split it.", "Our tests had no ²H, and no ¹⁴N in a molecule. Where water or a CH₃, NH₃ or NH₄ group turns, a measured coupling is an average, and can be far smaller.", "The remaining notes are on the crystal's structure and ground state.", "Without a U, the gap in r²SCAN+rVV10 of a compound with moments on an open d shell can be several times too narrow.", "r²SCAN+rVV10 can choose the wrong magnetic order, or give one to a crystal that really has none."], "caution": "Some of these results are doubtful; see the notes after them.", "values": {"sites": {"N1": {"Vzz_1e21_V_per_m2": -5.41, "asymmetry": 0.5, "isotope": "14N", "quadrupole_coupling_size_MHz": 2.67, "highest_NQR_line_MHz": 2.34}, "N2": {"Vzz_1e21_V_per_m2": -5.7, "asymmetry": 0.44, "isotope": "14N", "quadrupole_coupling_size_MHz": 2.82, "highest_NQR_line_MHz": 2.42}, "H1": {"Vzz_1e21_V_per_m2": 3.11, "asymmetry": 0.1, "isotope": "2H", "quadrupole_coupling_size_MHz": 0.215, "highest_NQR_line_MHz": 0.167}, "H2": {"Vzz_1e21_V_per_m2": 2.71, "asymmetry": 0.03, "isotope": "2H", "quadrupole_coupling_size_MHz": 0.187, "highest_NQR_line_MHz": 0.142}, "H3": {"Vzz_1e21_V_per_m2": 2.91, "asymmetry": 0.02, "isotope": "2H", "quadrupole_coupling_size_MHz": 0.201, "highest_NQR_line_MHz": 0.152}, "H4": {"Vzz_1e21_V_per_m2": 2.69, "asymmetry": 0.06, "isotope": "2H", "quadrupole_coupling_size_MHz": 0.186, "highest_NQR_line_MHz": 0.142}, "H5": {"Vzz_1e21_V_per_m2": 3.18, "asymmetry": 0.11, "isotope": "2H", "quadrupole_coupling_size_MHz": 0.22, "highest_NQR_line_MHz": 0.171}, "H6": {"Vzz_1e21_V_per_m2": 3.25, "asymmetry": 0.11, "isotope": "2H", "quadrupole_coupling_size_MHz": 0.225, "highest_NQR_line_MHz": 0.175}, "H7": {"Vzz_1e21_V_per_m2": 2.72, "asymmetry": 0.05, "isotope": "2H", "quadrupole_coupling_size_MHz": 0.188, "highest_NQR_line_MHz": 0.143}, "H8": {"Vzz_1e21_V_per_m2": 3.29, "asymmetry": 0.1, "isotope": "2H", "quadrupole_coupling_size_MHz": 0.227, "highest_NQR_line_MHz": 0.176}, "H9": {"Vzz_1e21_V_per_m2": 2.59, "asymmetry": 0.06, "isotope": "2H", "quadrupole_coupling_size_MHz": 0.179, "highest_NQR_line_MHz": 0.137}, "H10": {"Vzz_1e21_V_per_m2": 2.85, "asymmetry": 0.04, "isotope": "2H", "quadrupole_coupling_size_MHz": 0.197, "highest_NQR_line_MHz": 0.149}, "H11": {"Vzz_1e21_V_per_m2": 2.87, "asymmetry": 0.03, "isotope": "2H", "quadrupole_coupling_size_MHz": 0.199, "highest_NQR_line_MHz": 0.15}, "Cu": {"Vzz_1e21_V_per_m2": -2.68, "asymmetry": 0.53, "Vzz_axis": "at 85° to its shortest bond (to N)", "isotope": "63Cu", "quadrupole_coupling_size_MHz": 14.3, "highest_NQR_line_MHz": 7.46}, "C1": {"Vzz_1e21_V_per_m2": 2.89, "asymmetry": 0.39}, "C2": {"Vzz_1e21_V_per_m2": 2.79, "asymmetry": 0.28}, "C3": {"Vzz_1e21_V_per_m2": 4.62, "asymmetry": 0.16}, "C4": {"Vzz_1e21_V_per_m2": 3.47, "asymmetry": 0.06}, "C5": {"Vzz_1e21_V_per_m2": 2.67, "asymmetry": 0.25}, "C6": {"Vzz_1e21_V_per_m2": 2.91, "asymmetry": 0.25}, "C7": {"Vzz_1e21_V_per_m2": 3.49, "asymmetry": 0.21}, "C8": {"Vzz_1e21_V_per_m2": 3.25, "asymmetry": 0.12}, "C9": {"Vzz_1e21_V_per_m2": -2.22, "asymmetry": 0.94}, "O1": {"Vzz_1e21_V_per_m2": 12.0, "asymmetry": 0.2, "isotope": "17O", "quadrupole_coupling_size_MHz": 7.42, "highest_NQR_line_MHz": 2.21}, "O2": {"Vzz_1e21_V_per_m2": 12.1, "asymmetry": 0.2, "isotope": "17O", "quadrupole_coupling_size_MHz": 7.47, "highest_NQR_line_MHz": 2.23}, "O3": {"Vzz_1e21_V_per_m2": -17.8, "asymmetry": 0.25, "isotope": "17O", "quadrupole_coupling_size_MHz": 11.0, "highest_NQR_line_MHz": 3.27}, "O4": {"Vzz_1e21_V_per_m2": 12.0, "asymmetry": 0.28, "isotope": "17O", "quadrupole_coupling_size_MHz": 7.44, "highest_NQR_line_MHz": 2.2}, "S": {"Vzz_1e21_V_per_m2": 0.78, "asymmetry": 0.28, "isotope": "33S", "quadrupole_coupling_size_MHz": 1.31, "highest_NQR_line_MHz": 0.662}}}, "structure": {"cell": {"a": 5.924, "b": 8.17, "c": 10.796, "alpha": 78.43, "beta": 79.16, "gamma": 73.63}, "sites": [["N", "2i", 0.0784, 0.0991, 0.1359], ["N", "2i", 0.2399, 0.772, 0.0343], ["H", "2i", -0.0032, 0.0422, 0.2188], ["H", "2i", 0.0374, 0.6541, 0.8018], ["H", "2i", 0.0392, 0.8693, 0.6013], ["H", "2i", 0.088, 0.344, 0.0361], ["H", "2i", 0.1676, 0.7049, 0.1151], ["H", "2i", 0.2563, 0.0681, 0.1403], ["H", "2i", 0.3503, 0.5443, 0.9458], ["H", "2i", 0.3937, 0.7922, 0.0501], ["H", "2i", 0.3862, 0.7385, 0.8458], ["H", "2i", 0.3807, 0.9555, 0.4595], ["H", "2i", 0.5036, 0.5123, 0.2748], ["Cu", "1a", 0, 0, 0], ["C", "2i", 0.0263, 0.713, 0.8854], ["C", "2i", 0.0748, 0.6477, 0.5155], ["C", "2i", 0.1424, 0.3908, 0.4056], ["C", "2i", 0.1423, 0.7921, 0.5298], ["C", "2i", 0.2071, 0.546, 0.4233], ["C", "2i", 0.2697, 0.683, 0.9238], ["C", "2i", 0.3324, 0.8407, 0.4503], ["C", "2i", 0.4006, 0.5929, 0.3446], ["C", "2i", 0.4591, 0.7412, 0.3567], ["O", "2i", 0.13, 0.3542, 0.7777], ["O", "2i", 0.2176, 0.0911, 0.6817], ["O", "2i", 0.266, 0.2963, 0.3304], ["O", "2i", 0.4043, 0.0928, 0.8645], ["S", "2i", 0.3026, 0.1942, 0.7494]], "relaxed_in": "r²SCAN+rVV10", "starting_structure": "a measured one from the Crystallography Open Database"}, "ground_state": {"method": "r²SCAN+rVV10", "program": "dft", "energy_above_hull_meV_per_atom": 191, "magnetic_order": "ferromagnetic", "kind_of_order_is_decided_in_this_method": false}, "notes_on_the_results": {"notes": ["By Löwdin's projections, Cu's d orbitals hold 9.38 electrons, and dxy + dx²−y² − (dxz + dyz)/2 − dz² is −0.51, with z along the axis of Vzz. These counts move charge from anions to cations, so they compare only between sites with like neighbours, and to about 0.03 electron. A positive imbalance makes Vzz more positive, but uneven p orbitals, which aren't counted, often outweigh it.", "Where the asymmetry is near 1, Vzz's sign and axis say little.", "The remaining notes are on the crystal's structure and ground state.", "Its volume ends 6% smaller than in the measured structure from which it began. The calculation leaves out thermal and zero-point expansion.", "The magnetic order is undecided, since the lowest states are too close to rank with confidence.", "The gap depends on the order: in r²SCAN+rVV10 and on the same k-points, another state, with opposed spins and no net moment, has a gap that is 0.06 eV wider."]}, "run_times": {"this_property": ["r²SCAN+rVV10 single point with electric field gradients (55 atoms, 96 k-points, spin-polarised): 85 s on 16 vCPUs (AMD EPYC).", "r²SCAN+rVV10 single point (55 atoms, 96 k-points, spin-polarised): 94 s on 16 vCPUs (AMD EPYC).", "Together these used 48 vCPU-minutes."]}}